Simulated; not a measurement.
{"fragment": "Ir(CH3C(O)CC(CH3)O)(CO)2", "formula": "IrC7H6O4", "face": "Ir(111)", "about": "Part of a network of reactions for the thermal atomic layer deposition of Ir on itself. The slab was cut from the crystal at rev-vdW-DF2's lattice (a = 3.859 Å), and is 11.1 Å thick, with its lowest 67% of atoms held. In rev-vdW-DF2's tests of this slab with Cl, CO and an adatom, a finer k-mesh than the energies' moved an energy of adsorption by up to 0.02 eV (1.0%), a wider cell (where the site was the same) by 0.05 eV (2.3%), and more held layers by 0.06 eV (2.9%), where the percentages are of those energies' mean size.", "method": "Plane-wave PAW DFT. rev-vdW-DF2 made the structures and vibrations, from starts that learned potentials proposed, and r²SCAN+rVV10, optB88-vdW and RPBE are single points on those structures. optB88-vdW is close kin to rev-vdW-DF2, so their agreement shows little, and RPBE has no dispersion, so it binds large fragments too weakly. A star marks what is adsorbed. Each fragment is alone in its cell on a clean face, where a film that grows is crowded and rough. Energies are electronic, with no zero-point energy unless they say so. The slab is Ir150, with its lowest 100 atoms held, in a cell of 1.61 nm² by 30 Å, with a dipole correction. Its k-mesh is 2×2 shifted for structures and 3×3 shifted for energies, which are extrapolated from a Gaussian smearing of 0.2 eV. Each energy had a search for lower electronic states. rev-vdW-DF2's also tested for a magnet, and the other methods have spin only where it found one. Free molecules and solids were relaxed in rev-vdW-DF2 too, in cells and meshes of their own, and each method has one cutoff for them and the slab. Atoms count as bonded within 1.22 times the sum of their covalent radii plus 0.1 Å, and hollows of different stacking aren't told apart. Wavenumbers are with the slab held still, so by the reduced mass the stretch of a bond to one of its atoms is too low, by up to about half where that atom is much the lighter.", "search": "The learned potential PET-MAD relaxed 112 starts, which were made by docking it at random sites. It then tried 96 changes to the lowest. Another learned potential relaxed 144 more starts. DFT relaxed 4 of the proposed structures.", "known_errors": ["Against 9 binding energies of H, O and small molecules on Ru, Rh and Ir, derived from measurements, the mean absolute error was 0.33 eV (29% of the mean size) in rev-vdW-DF2, 0.49 (43%) in r²SCAN+rVV10, 0.33 (29%) in optB88-vdW and 0.29 (25%) in RPBE. In rev-vdW-DF2, all of them were too strong. RPBE's error is mostly that of NH₃ and two alkanes, which it binds too weakly or not at all. In rev-vdW-DF2, 7 differences between them of over 0.2 eV (0.61 on average) were 25% off, and 100% had the right sign. So rev-vdW-DF2 missed our pass mark (0.2 eV and 25%, with differences under 50% off and 85% right in sign). Trends between faces are barely tested. No measured case had a halogen, a precursor or a large ligand, or was on Mo or a compound.", "In all 26 whole reactions that were checked against tabulated enthalpies (of metal halides, carbonyls and RuO₄), all four methods put the way from the gaseous precursor to the film too far uphill, by a mean 1.6 to 1.9 eV a molecule (47% to 57% of the mean size). Their spread doesn't show this error, and how it's shared among the steps is unknown.", "A random 75 early fragments were searched again, about three times as hard and from another seed. In rev-vdW-DF2 that found a state over 0.1 eV lower (3% of a mean formation energy) in 6 of them, by at most 0.8 eV. The larger ones among them had had about 50 to 65 starts on PET-MAD, where later ones have 112."], "first_starts_that_became_something_else_on_PET-MAD": {"Ir(CH3C(O)CC(CH3)O)(CO)* + CO*": 3}, "formation_energy_eV": {"reaction": "Ir(solid) + 7 CH4(g) + 4 H2O(g) → Ir(CH3C(O)CC(CH3)O)(CO)2* + 15 H2(g)", "rev-vdW-DF2": 7.03, "r²SCAN+rVV10": 7.74, "optB88-vdW": 6.76, "RPBE": 10.09, "range": "3.33 eV, 42% of their mean size (0.98 eV without RPBE)", "signs": "agree"}, "in_rev-vdW-DF2": {"bonded": "Ir to 3 Ir; C to 1 Ir (×2); C to 2 Ir; O to 1 Ir", "bonds_to_the_slab_Å": {"Ir1–Ir(s)": [2.56, 2.69, 2.73], "C6–Ir(s)": [2.24], "C8–Ir(s)": [2.08, 2.15], "O14–Ir(s)": [2.08], "C17–Ir(s)": [1.99]}, "own_bonds_Å": {"C2–C6": 1.52, "Ir1–O7": 1.99, "C6–O7": 1.38, "C6–C8": 1.5, "C8–C9": 1.46, "C9–C10": 1.5, "C9–O14": 1.27, "Ir1–C15": 1.87, "C15–O16": 1.15, "Ir1–C17": 2.05, "C17–O18": 1.18}, "bader_charge_e": -0.47, "bader_charges_e": {"Ir1": 0.62, "C2": 0.03, "C6": 0.48, "O7": -0.96, "C8": -0.24, "C9": 0.78, "C10": 0.01, "O14": -1.04, "C15": 0.98, "O16": -1.09, "C17": 0.8, "O18": -1.08}, "work_function_eV": {"clean": 5.75, "with_it": 5.24}, "d_band_centre_of_the_bonded_atoms_when_clean_eV": -2.13, "largest_move_of_a_slab_atom_Å": 0.21, "wavenumbers_cm-1": "49 62 67 68 85 95 137 147 156 194 200 220 223 233 243 292 311 320 385 426 433 447 456 490 497 520 552 573 616 654 840 872 961 969 992 995 1097 1166 1249 1334 1339 1386 1395 1418 1421 1448 1797 2005 2912 2943 2972 3015 3023 3060", "poses_and_their_eV_above_it_on_the_structures_mesh": [["Ir to 3 Ir; C to 1 Ir (×2); C to 2 Ir; O to 1 Ir", 0.0], ["Ir to 3 Ir; C to 2 Ir; O to 1 Ir", 0.23], ["Ir to 3 Ir; O to 1 Ir (×2); C to 1 Ir (×2)", 0.24]], "structure_Å": "Ir1 0.00 0.00 2.19; C2 -4.02 1.03 2.98; H3 -4.01 0.63 4.01; H4 -4.97 0.76 2.50; H5 -3.95 2.13 3.04; C6 -2.83 0.47 2.21; O7 -1.68 0.81 2.88; C8 -2.87 -0.95 1.70; C9 -2.84 -2.10 2.59; C10 -2.94 -1.98 4.08; H11 -3.99 -1.80 4.35; H12 -2.60 -2.91 4.56; H13 -2.35 -1.12 4.45; O14 -2.77 -3.29 2.14; C15 1.06 1.00 3.36; O16 1.75 1.66 4.00; C17 1.37 -1.53 2.15; O18 1.80 -2.23 3.00; Ir(s) -1.41 -1.12 0.14; Ir(s) 1.40 -1.16 0.20; Ir(s) 0.00 1.29 -0.03; Ir(s) -2.76 1.29 0.12; Ir(s) -4.12 -1.12 0.05; Ir(s) -2.74 -3.52 0.07"}, "run_times": ["a search for a fragment's poses with the learned potential PET-MAD (168 atoms): 1,337 s on 16 vCPUs (AMD EPYC).", "relaxations with a learned potential, and not DFT (168 atoms): 43 s on one shared H100.", "rev-vdW-DF2 relaxation of a slab, 5 runs (150 to 168 atoms): 177 to 1,110 s each on 16 vCPUs (AMD EPYC).", "a run of the DFT code that needed more memory, 2 runs (150 to 168 atoms): 260 to 364 s each on 16 vCPUs (AMD EPYC).", "rev-vdW-DF2 single point on a slab, with a search for lower electronic states, 2 runs (150 to 168 atoms): 962 to 1,174 s each on 32 vCPUs (AMD EPYC).", "r²SCAN+rVV10 single point on a slab, with a search for lower electronic states, 2 runs (150 to 168 atoms): 475 to 929 s each on 16 vCPUs (AMD EPYC).", "optB88-vdW single point on a slab, with a search for lower electronic states, 2 runs (150 to 168 atoms): 189 to 328 s each on 16 vCPUs (AMD EPYC).", "RPBE single point on a slab, with a search for lower electronic states, 2 runs (150 to 168 atoms): 123 to 321 s each on 16 vCPUs (AMD EPYC).", "rev-vdW-DF2 single point on a slab, with a search for lower electronic states (150 atoms): 111 s on 16 vCPUs (AMD EPYC).", "rev-vdW-DF2 force constants of an adsorbate by finite differences in the DFT code, 3 runs (168 atoms): 2,637 to 3,130 s each on 16 vCPUs (AMD EPYC)."]}